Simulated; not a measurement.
{"formula": "ZrSe1.875S1.125", "space_group": "P2_1/m", "property": "random alloy", "of": {"alloy": "Zr(Se1-xSx)3", "x": 0.375}, "method": {"name": "r²SCAN+rVV10 on a special quasirandom cell of 96 atoms, at 0 K and without the entropy of mixing; the gap is HSE06's without spin–orbit coupling, self-consistent on one k-point, plus what a dense mesh adds in the end members, and with degenerate band edges averaged", "program": "The DFT code, and icet 4.0 for the arrangement", "known_error": "In our tests on 150 semiconductors to which it gave 1 to 4 eV, HSE06 missed the measured gap by 0.3 eV on average, and was up to about 1 eV too narrow in ionic ones; in 15 alloys, mostly of tetrahedral semiconductors, its bowing was 0.2 eV off on average."}, "notes": ["The distances are means over each shared site's 1 or 4 nearest atoms.", "S is spread evenly over 3 kinds of site, though real atoms may prefer one.", "The formation energy is relative to ω-Zr (lower in r²SCAN+rVV10 than its usual form), trigonal Se and orthorhombic S₈.", "Coordinates of k are in the reciprocal axes of the conventional cell."], "structure": {"cell": {"a": 5.33, "b": 3.714, "c": 9.373, "beta": 97.41}, "sites": [["Zr", "2e", 0.2154, 0.25, 0.3451], [{"Se": 0.625, "S": 0.375}, "2e", 0.0371, 0.25, 0.8252], [{"Se": 0.625, "S": 0.375}, "2e", 0.6181, 0.25, 0.8306], [{"Se": 0.625, "S": 0.375}, "2e", 0.7373, 0.25, 0.4461]], "relaxed_in": "r²SCAN+rVV10", "starting_structure": "one between the relaxed ZrSe3 and ZrS3, both begun in the structure of ZrSe3, which is a measured one from the Crystallography Open Database"}, "values": {"band_gap_eV": 1.45, "band_gap_with_spin_orbit_eV": 1.42, "gap_type": "indirect", "valence_top_at": "near k = (0.1, 0, −0.01)", "conduction_bottom_at": "zone-boundary point k = (0.5, 0, 0)", "least_direct_gap_eV": 1.6, "gaps_to_the_conduction_edge_at_other_points_eV": {"zone-boundary point k = (0.5, 0, −0.5)": 1.51, "zone-boundary point k = (0, 0, 0.5)": 1.52}, "bowing_at_this_x_eV": 0.43, "end_members_gaps_in_this_structure_eV": {"ZrSe3": 1.04, "ZrS3": 2.04}, "mixing_energy_meV_per_atom": 10.3, "interaction_parameter_eV_per_shared_site": 0.059, "formation_energy_eV_per_atom": -1.306, "density_g_per_cm3": 4.97, "volume_Å3_per_atom": 23.0, "volume_above_vegards_law_percent": 0.6, "mean_nearest_neighbour_distances_Å": {"Zr–Se": 2.78, "Zr–S": 2.71, "Se–Se": 2.34, "Se–S": 2.22, "S–S": 2.07}}, "ground_state": {"method": "r²SCAN+rVV10", "program": "dft", "energy_above_hull_meV_per_atom": 31}, "notes_on_the_results": {"notes": ["The gap with spin–orbit coupling is HSE06's, less the 0.03 eV that the coupling takes from r²SCAN+rVV10's gap in this cell.", "The bowing is of the gap from near k = (0.1, 0, −0.01) to zone-boundary point k = (0.5, 0, 0), which is 1.04 eV in ZrSe3 and 2.41 in ZrS3.", "Among measured and predicted phases the hull is of ZrSe2S (P2_1/m) and ZrSeS2 (P2_1/m), and lies 21 meV per atom below the end members in this structure, from which the mixing energy is taken.", "The structure is the supercell's average, in ZrSe3's symmetry, and the atoms lie up to 0.19 Å from its sites. A learned potential took the relaxation's first steps, and DFT finished it."]}, "run_times": {"this_property": ["r²SCAN+rVV10 single point, 2 runs (8 atoms): 15 s (48 k-points, spin-polarised) and 30 s (256 k-points) on 4 vCPUs (Intel Xeon).", "r²SCAN+rVV10 relaxation, 2 runs (8 atoms): 8 s (210 k-points, 4 steps) and 18 s (96 k-points, 8 steps) on 16 vCPUs.", "r²SCAN+rVV10 single point with band energies (8 atoms, 120 k-points, bands at 191 k-points): 10 s on 16 vCPUs (Intel Xeon).", "r²SCAN+rVV10 single point with band energies, 3 runs (8 atoms, 120 k-points): from 14 s (bands at 11 k-points) to 23 s (bands at 29 k-points) on 4 vCPUs (Intel Xeon), summing to 54 s.", "The learned potential PET-MAD, first guess at the structure, which DFT may not use (8 atoms): 13 s on 4 vCPUs (Intel Xeon).", "r²SCAN+rVV10 single point, 4 runs (8 atoms): from 15 s to 24 s (both of those: 96 k-points) on 4 vCPUs (Intel Xeon), summing to 81 s.", "r²SCAN+rVV10 relaxation, 3 runs (8 atoms): from 11 s (60 k-points, 4 steps) to 20 s (60 k-points, 8 steps) on 4 vCPUs (Intel Xeon), summing to 47 s.", "r²SCAN+rVV10 relaxation, 2 runs: 5 s (8 atoms, 210 k-points, 3 steps) and 4.4 min (96 atoms, 2×2×2 k-mesh, 6 steps) on 16 vCPUs.", "r²SCAN+rVV10 single point with band energies, 2 runs: 3 s (8 atoms, 60 k-points, bands at 125 k-points) and 77 s (96 atoms, 1 k-point, bands at 4 k-points) on 16 vCPUs.", "r²SCAN+rVV10 single point with band energies, 4 runs (8 atoms): from 7 s (60 k-points, bands at 10 k-points) to 14 s (60 k-points, bands at 38 k-points) on 4 vCPUs (Intel Xeon), summing to 41 s.", "The learned potential PET-MAD, relaxations of the shaken end members, with the choice of their supercell (96 atoms): 33 s on 4 vCPUs (Intel Xeon).", "HSE06 single point with band energies, 4 runs (8 atoms, bands at 4 k-points): from 10 s (96 k-points) to 54 s (80 k-points) on 16 vCPUs, summing to 98 s.", "icet and the learned potential PET-MAD, search for a special quasirandom structure, and its relaxation to start DFT from (96 atoms): 79 s on 4 vCPUs (AMD EPYC).", "r²SCAN+rVV10+SOC single point with band energies, 2 runs (8 atoms, 12 k-points, bands at 4 k-points): 17 to 27 s each on 4 vCPUs (Intel Xeon).", "r²SCAN+rVV10+SOC single point with band energies (96 atoms, 1 k-point, bands at 2 k-points): 3.2 min on 16 vCPUs (Intel Xeon).", "HSE06 single point with unfolded bands (96 atoms, 1 k-point, bands at 4 k-points): 51 min on 32 vCPUs (Intel Xeon).", "Together these used 31 vCPU-hours.", "Its runs, timed or not, include those on its pure end members."]}}